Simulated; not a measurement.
{"formula": "BaNpS3", "space_group": "Pnma", "property": "magnetic ground state among collinear orders", "method": {"name": "r²SCAN+rVV10", "program": "dft", "known_error": "On compounds of Ce, Yb and the actinides in our tests, it told rightly whether a magnet has a net moment or is an antiferromagnet in 29 of 41, and gave moments to 30 of 43 that have no magnetic order."}, "notes": ["The moments are spins alone, and a site's is that within a sphere whose radius is about 0.4 of its atom's shortest bond.", "A label such as S1 counts that element's sites, in the structure's order.", "The values with spin–orbit coupling rest on a further run, with no atom moved and the spins started along c. All the others leave it out. A small change in an actinide's spin doesn't show that the coupling matters little.", "A partly filled 5f shell has several states in r²SCAN, and a calculation can end in one that is up to 0.1 eV per atom above the lowest, with another gap and another ranking of the magnetic orders.", "The moments on neptunium are the spins alone, without the orbital moment, which opposes the spin and is usually as large or larger. The real moments on neptunium, and their order, may be quite different, or they may vanish.", "r²SCAN puts the filled 5f levels of neptunium too high and the empty ones too low, so the real gap may be much wider than r²SCAN's.", "With spin–orbit coupling a gap in r²SCAN+rVV10 is usually too narrow, so it needn't be nearer the real one than the gap without."], "caution": "Some of these results are doubtful; see the notes after them.", "structure": {"cell": {"a": 7.439, "b": 10.331, "c": 7.202}, "sites": [["Ba", "4c", 0.0594, 0.25, 0.4841], ["Np", "4a", 0, 0, 0], ["S", "4c", 0.4799, 0.25, 0.5866], ["S", "8d", 0.2034, 0.5456, 0.7018]], "relaxed_in": "r²SCAN+rVV10", "starting_structure": "a calculated one from the Alexandria database"}, "values": {"magnetic_order": "ferromagnetic", "kind_of_order_is_decided_in_this_method": false, "net_moment_μB_per_formula_unit": 3.0, "magnetisation_T": 0.25, "site_moments_μB": {"Np": 2.9, "S1": -0.06, "S2": -0.06}, "with_spin_orbit": {"sizes_of_spin_moments_μB": {"Np": 2.74}, "net_spin_moment_μB_per_formula_unit": 2.87}, "without_it_on_the_same_k_points": {"sizes_of_spin_moments_μB": {"Np": 2.9}, "net_spin_moment_μB_per_formula_unit": 3.0}}, "ground_state": {"method": "r²SCAN+rVV10", "program": "dft", "energy_above_hull_meV_per_atom": 0}, "notes_on_the_results": {"notes": ["Opposed spins lay about as low or lower in the rougher runs, and that order may not have been relaxed in the structure by which parallel spins then gained, so the kind of order isn't decided.", "By their coarse meshes of k-points, the list's energies can be several meV off.", "The runs in the list of orders had another structure, spin state or filling of the orbitals than the ground state, so their energies don't measure the coupling of its spins.", "The crystal's relaxation began in space group C2/c with 20 atoms in the primitive cell, and ended within 0.03 Å of the higher symmetry of space group Pnma.", "The pairs that S bridges at over 140° are Np–S–Np at 5.17 Å (151 to 152°).", "This is the lowest state found from 19 collinear starts. The list's distances and energies, per Np, are from rougher runs with fewer k-points, on one structure from earlier in the search, far from the final one. With the two compared states relaxed and with the full k-points, the best other state (spins opposed in half of the pairs at 5.17 Å and half at 7.20 Å) lies 3.9 meV per Np higher. The list leaves out further states, from +13.9 up.", "Parallel spins gain 142 meV per Np by a distortion that changes the crystal's symmetry, to which an opposed order led, and the comparison allows for that. Much of that gain may come from another filling of the f orbitals, and not from the atoms' moves."]}}